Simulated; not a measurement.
{"formula": "V3O6(AsO4)", "space_group": "P-4m2", "property": "electric field gradients and quadrupole couplings", "method": {"name": "r²SCAN+rVV10", "program": "dft", "known_error": "In our tests on 74 crystals, 83 quadrupole couplings of various elements lay typically 10% from the measured ones, and within 25% four times in five, though small ones can be far off."}, "notes": ["The gradients are for atoms at rest. Vzz is the tensor's principal value of largest size. A coupling is the size of eQVzz/h, for the isotope's tabulated quadrupole moment Q (Stone, IAEA, INDC(NDS)-0833, 2021). A site's number counts its element's sites in the structure's order.", "The remaining notes are on the crystal's structure and ground state.", "The gap in r²SCAN+rVV10 is typically 20 to 30% too narrow, by our tests."], "caution": "Some of these results are doubtful; see the notes after them.", "values": {"sites": {"V1": {"Vzz_1e21_V_per_m2": 2.66, "asymmetry": 0.0, "isotope": "51V", "quadrupole_coupling_size_MHz": 3.35, "highest_NQR_line_MHz": 0.718}, "V2": {"Vzz_1e21_V_per_m2": 2.17, "asymmetry": 0.66, "isotope": "51V", "quadrupole_coupling_size_MHz": 2.72, "highest_NQR_line_MHz": 0.557}, "As": {"Vzz_1e21_V_per_m2": 4.91, "asymmetry": 0.0, "Vzz_axis": "along c", "isotope": "75As", "quadrupole_coupling_size_MHz": 36.9, "highest_NQR_line_MHz": 18.4}, "O1": {"Vzz_1e21_V_per_m2": -1.37, "asymmetry": 0.96, "isotope": "17O", "quadrupole_coupling_size_MHz": 0.847, "highest_NQR_line_MHz": 0.226}, "O2": {"Vzz_1e21_V_per_m2": 3.84, "asymmetry": 0.17, "isotope": "17O", "quadrupole_coupling_size_MHz": 2.38, "highest_NQR_line_MHz": 0.71}, "O3": {"Vzz_1e21_V_per_m2": 13.2, "asymmetry": 0.2, "isotope": "17O", "quadrupole_coupling_size_MHz": 8.2, "highest_NQR_line_MHz": 2.44}}}, "structure": {"cell": {"a": 6.43, "c": 4.169}, "sites": [["V", "1a", 0, 0, 0], ["V", "2g", 0, 0.5, 0.1358], ["As", "1b", 0.5, 0.5, 0], ["O", "2g", 0, 0.5, 0.7573], ["O", "4j", 0.2169, 0, 0.7646], ["O", "4k", 0.2869, 0.5, 0.2358]], "relaxed_in": "r²SCAN+rVV10", "starting_structure": "a calculated one, made by putting other elements into a structure from the Materials Project or the Crystallography Open Database and relaxing it with the learned potential PET-OMat"}, "ground_state": {"method": "r²SCAN+rVV10", "program": "dft", "energy_above_hull_meV_per_atom": 18, "magnetic_order": "none"}, "notes_on_the_results": {"notes": ["By Löwdin's projections, As's p orbital along the axis of Vzz holds 0.62 electrons, and the two across it 0.66 each on average. These counts move charge from anions to cations, so they compare only between sites with like neighbours, and to about 0.03 electron. In our tests an imbalance of under 0.2 electron followed the gradient poorly.", "Where the asymmetry is near 1, Vzz's sign and axis say little."]}, "run_times": {"this_property": ["r²SCAN+rVV10 single point with electric field gradients (14 atoms, 216 k-points): 19 s on 4 vCPUs (AMD EPYC).", "r²SCAN+rVV10 single point (14 atoms, 216 k-points): 20 s on 4 vCPUs (AMD EPYC).", "Together these used 2.6 vCPU-minutes."]}}